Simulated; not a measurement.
{"material": "amorphous Lu₂Zr₂O₇ on GaN", "family": "amorphous insulators on GaN and silicon carbide", "design": {"channel": "GaN", "host": "Lu", "guest": "Zr", "share": 0.5, "nitrogen": 0}, "what": "one cell of amorphous Lu₂Zr₂O₇", "formula": "Lu18Zr18O63", "method": "Quenched from the melt with the learned potential PET-MAD, which also gave the vibrations, and relaxed with its cell in r²SCAN (our DFT code). The gap with vibrations is from one snapshot, so its difference from the gap at rest is noisy. A gap is at Γ. It passes over one filled level for every 20 anions, and up to as many empty ones that are spread over fewer than ten atoms. The optical permittivity is from r²SCAN in VASP.", "check_against_measurements": {"summary": "Barriers for holes were compared with 18 photoemission values from three groups, mostly of simple oxides on GaN. A change of insulator within one group's values was 0.63 eV off, against 1.03 eV for predicting no change, but among the metal oxides alone it was hardly better than predicting no change. Barriers for electrons failed the same check (1.6 eV off, no better than no change), and oxynitrides, the interface's own dipole and the other properties are unchecked.", "properties": {"barrier for holes": {"bar": "missed, with an error in a change of 0.63 eV, where 0.5 was allowed and predicting no change gives 1.03", "least_change_taken_as_resolved": "0.65 eV"}}, "failed": {"barrier for electrons": "an error in a change of 1.63 eV, against a bar of 0.50 and 1.60 for predicting no change"}}, "known_limit": "Against 12 measured cases on GaN and SiC, ten of this method's conduction edges were within about 0.8 eV, as often high as low. MgO's was about 3 eV too low, and that of an oxide of Al and Ti 1.5 eV too high. So a change in the barrier for electrons between insulators was no better than predicting none.", "caveats": ["By our own rule, a cell is partly crystallised if its cations' strongest Bragg peak is over half a perfect crystal's. Glassy ones have 0.15 to 0.4 of it, and some lie between.", "The hybrid's gaps of these glasses can miss those of real films by about 2 eV either way. Silica's is 9.9 eV against a measured 8.9 (Afanas'ev and Stesmans, 2000), and MgO's barriers on GaN are 2.3 eV for holes and 0.1 for electrons, against a measured 1.2 and 2.8 (Supardan and colleagues, 2019)."], "quench_ps": 15.0, "partly_crystallised": false, "density_g_cm3": 7.005, "optical_permittivity_zz": 3.97, "gap_ev": {"r2scan": 4.226, "hse06": 5.404, "dielectric_dependent_pbe0": 6.178, "dielectric_dependent_pbe0_with_vibrations": 6.026}, "cations": {"Lu": {"anions_around": 6.444, "median_bond_angstrom": 2.234}, "Zr": {"anions_around": 6.056, "median_bond_angstrom": 2.112}}, "largest_force_left_ev_angstrom": 0.048, "structure_from_learned_potential": {"lattice_angstrom": [[11.142, 0.0, 0.0], [0.0, 11.142, 0.0], [0.0, 0.0, 11.142]], "sites_fractional": [["Lu", 0.905, 0.6616, 0.4888], ["O", 0.3946, 0.4492, 0.242], ["O", 0.4008, 0.9767, 0.1188], ["Zr", 0.1173, 0.4114, 0.8782], ["Lu", 0.2824, 0.6646, 0.031], ["Zr", 0.3524, 0.8744, 0.2643], ["Zr", 0.4041, 0.5501, 0.4028], ["Lu", 0.7364, 0.1169, 0.5965], ["O", 0.6485, 0.7603, 0.0968], ["O", 0.2114, 0.8093, 0.1419], ["O", 0.0153, 0.5305, 0.5752], ["Zr", 0.569, 0.9596, 0.4468], ["O", 0.3725, 0.4985, 0.5877], ["O", 0.7606, 0.5353, 0.5137], ["O", 0.5808, 0.872, 0.8994], ["Zr", 0.0347, 0.1919, 0.0838], ["Zr", 0.7553, 0.1684, 0.1816], ["O", 0.2656, 0.4851, 0.9573], ["Lu", 0.2548, 0.3893, 0.1303], ["Zr", 0.0998, 0.7263, 0.2687], ["O", 0.5606, 0.6292, 0.7468], ["O", 0.8343, 0.3161, 0.81], ["O", 0.3652, 0.7208, 0.8578], ["O", 0.5209, 0.6822, 0.4617], ["Zr", 0.9781, 0.7031, 0.7866], ["Lu", 0.0293, 0.1985, 0.3813], ["O", 0.9792, 0.5988, 0.3259], ["O", 0.4783, 0.3625, 0.7787], ["Zr", 0.1824, 0.4415, 0.5644], ["Lu", 0.8307, 0.7287, 0.0628], ["Lu", 0.067, 0.9027, 0.0173], ["O", 0.7436, 0.298, 0.5467], ["O", 0.9266, 0.1189, 0.243], ["O", 0.1981, 0.4975, 0.7349], ["Lu", 0.3191, 0.0811, 0.5565], ["Lu", 0.5874, 0.9462, 0.0808], ["O", 0.8445, 0.7167, 0.665], ["Lu", 0.4699, 0.3185, 0.5928], ["O", 0.4287, 0.2893, 0.0568], ["O", 0.4289, 0.1102, 0.8696], ["Lu", 0.8527, 0.941, 0.3334], ["O", 0.7393, 0.7942, 0.4053], ["O", 0.2231, 0.5333, 0.4166], ["O", 0.7486, 0.6249, 0.9161], ["O", 0.7088, 0.0641, 0.4058], ["Zr", 0.0356, 0.1465, 0.6694], ["Zr", 0.5818, 0.6892, 0.9184], ["O", 0.1876, 0.2557, 0.0006], ["O", 0.5288, 0.4102, 0.4423], ["O", 0.8589, 0.551, 0.1179], ["O", 0.4818, 0.5771, 0.024], ["O", 0.9481, 0.0436, 0.5002], ["Zr", 0.1, 0.9179, 0.5053], ["O", 0.1005, 0.7908, 0.6632], ["O", 0.3705, 0.9215, 0.6734], ["Zr", 0.9828, 0.4629, 0.2118], ["Lu", 0.3854, 0.535, 0.7802], ["O", 0.6543, 0.142, 0.7801], ["O", 0.2141, 0.9619, 0.902], ["O", 0.9854, 0.8181, 0.4109], ["O", 0.4028, 0.6994, 0.2573], ["O", 0.6416, 0.526, 0.2614], ["O", 0.2095, 0.8233, 0.3842], ["O", 0.917, 0.8114, 0.9146], ["O", 0.8792, 0.087, 0.7277], ["O", 0.285, 0.2734, 0.5631], ["Zr", 0.2436, 0.8419, 0.7781], ["O", 0.0195, 0.293, 0.5542], ["Lu", 0.8262, 0.4484, 0.9566], ["Lu", 0.5284, 0.9871, 0.7579], ["O", 0.1352, 0.7319, 0.9039], ["Lu", 0.2992, 0.0954, 0.0094], ["O", 0.1675, 0.0716, 0.4311], ["Lu", 0.6085, 0.7131, 0.2849], ["O", 0.873, 0.3541, 0.317], ["O", 0.6598, 0.1265, 0.0148], ["O", 0.7485, 0.9853, 0.1759], ["Zr", 0.545, 0.4281, 0.1374], ["O", 0.0938, 0.263, 0.7841], ["O", 0.8491, 0.2546, 0.054], ["Zr", 0.535, 0.2515, 0.9089], ["O", 0.5447, 0.8937, 0.2769], ["O", 0.5187, 0.1199, 0.5709], ["O", 0.1578, 0.0177, 0.6605], ["O", 0.9683, 0.8172, 0.1742], ["O", 0.1053, 0.3088, 0.2364], ["O", 0.9591, 0.0714, 0.9628], ["O", 0.141, 0.0548, 0.1228], ["Lu", 0.6538, 0.7051, 0.6], ["O", 0.6442, 0.3819, 0.9898], ["O", 0.637, 0.2899, 0.244], ["Lu", 0.8762, 0.4146, 0.6413], ["O", 0.3919, 0.981, 0.4132], ["O", 0.6353, 0.9065, 0.61], ["Zr", 0.8101, 0.155, 0.8884], ["O", 0.1498, 0.5693, 0.1657], ["O", 0.9655, 0.5207, 0.8235], ["Zr", 0.7047, 0.4014, 0.391], ["O", 0.0161, 0.399, 0.0319]]}, "structure_after_r2scan": {"lattice_angstrom": [[11.388, 0.286, -0.039], [0.286, 10.959, 0.384], [-0.039, 0.384, 11.036]], "sites_fractional": [["Lu", 0.9088, 0.6382, 0.4885], ["O", 0.3913, 0.4584, 0.2413], ["O", 0.3942, 0.9685, 0.1035], ["Zr", 0.1207, 0.419, 0.8801], ["Lu", 0.2863, 0.6622, 0.033], ["Zr", 0.3503, 0.8839, 0.2658], ["Zr", 0.4153, 0.5591, 0.4004], ["Lu", 0.7942, 0.0889, 0.575], ["O", 0.64, 0.758, 0.096], ["O", 0.213, 0.8002, 0.15], ["O", 0.0195, 0.4794, 0.5646], ["Zr", 0.5614, 0.9986, 0.4377], ["O", 0.3781, 0.5105, 0.5859], ["O", 0.763, 0.52, 0.5209], ["O", 0.5803, 0.8843, 0.8916], ["Zr", 0.0286, 0.1949, 0.0912], ["Zr", 0.7506, 0.1495, 0.1878], ["O", 0.2634, 0.4871, 0.9625], ["Lu", 0.2572, 0.3792, 0.1412], ["Zr", 0.1242, 0.7015, 0.2893], ["O", 0.5606, 0.6419, 0.7455], ["O", 0.8363, 0.319, 0.8134], ["O", 0.3627, 0.7343, 0.8568], ["O", 0.5344, 0.6759, 0.4662], ["Zr", 0.9775, 0.7192, 0.792], ["Lu", 0.0064, 0.1896, 0.3919], ["O", 0.99, 0.5859, 0.3277], ["O", 0.4734, 0.3748, 0.7833], ["Zr", 0.198, 0.4562, 0.5699], ["Lu", 0.8257, 0.7413, 0.0659], ["Lu", 0.0695, 0.8962, 0.0281], ["O", 0.7323, 0.2753, 0.5413], ["O", 0.9264, 0.1088, 0.2406], ["O", 0.203, 0.5168, 0.7356], ["Lu", 0.3008, 0.0936, 0.5436], ["Lu", 0.5813, 0.9483, 0.0747], ["O", 0.8571, 0.7189, 0.6578], ["Lu", 0.477, 0.3177, 0.602], ["O", 0.4301, 0.2928, 0.0686], ["O", 0.4265, 0.1207, 0.8681], ["Lu", 0.8694, 0.908, 0.3173], ["O", 0.7638, 0.7641, 0.3968], ["O", 0.2269, 0.5684, 0.4142], ["O", 0.7496, 0.642, 0.9136], ["O", 0.7132, 0.068, 0.3773], ["Zr", 0.0422, 0.12, 0.7553], ["Zr", 0.5806, 0.6989, 0.9161], ["O", 0.1855, 0.2624, 0.0024], ["O", 0.5307, 0.408, 0.4445], ["O", 0.8531, 0.5519, 0.1202], ["O", 0.4786, 0.5842, 0.0199], ["O", 0.9347, 0.0034, 0.4738], ["Zr", 0.0982, 0.9111, 0.5021], ["O", 0.1072, 0.7897, 0.668], ["O", 0.3662, 0.9423, 0.6773], ["Zr", 0.985, 0.4613, 0.2117], ["Lu", 0.3885, 0.5511, 0.7763], ["O", 0.6448, 0.1608, 0.7847], ["O", 0.1837, 0.9954, 0.8789], ["O", 0.0078, 0.788, 0.4165], ["O", 0.4123, 0.7085, 0.264], ["O", 0.6281, 0.5293, 0.2622], ["O", 0.2199, 0.8286, 0.3889], ["O", 0.9183, 0.8267, 0.919], ["O", 0.87, 0.0586, 0.752], ["O", 0.288, 0.2901, 0.5588], ["Zr", 0.238, 0.8583, 0.7752], ["O", 0.9612, 0.205, 0.5859], ["Lu", 0.8228, 0.4549, 0.9569], ["Lu", 0.5281, 0.0091, 0.7438], ["O", 0.1402, 0.7518, 0.9116], ["Lu", 0.2876, 0.0955, 0.995], ["O", 0.1554, 0.0715, 0.4235], ["Lu", 0.6151, 0.7198, 0.2912], ["O", 0.8794, 0.3554, 0.3337], ["O", 0.6508, 0.1291, 0.0241], ["O", 0.7596, 0.9605, 0.157], ["Zr", 0.5413, 0.432, 0.1387], ["O", 0.0992, 0.2872, 0.7633], ["O", 0.8414, 0.242, 0.0554], ["Zr", 0.5294, 0.2576, 0.9189], ["O", 0.5451, 0.9072, 0.2804], ["O", 0.4977, 0.1271, 0.5606], ["O", 0.146, 0.0172, 0.6514], ["O", 0.973, 0.8058, 0.1779], ["O", 0.1003, 0.2969, 0.2414], ["O", 0.9801, 0.1012, 0.9385], ["O", 0.1411, 0.0489, 0.1196], ["Lu", 0.6646, 0.7067, 0.598], ["O", 0.6398, 0.3886, 0.9875], ["O", 0.6469, 0.2917, 0.2442], ["Lu", 0.8752, 0.373, 0.63], ["O", 0.3855, 0.0082, 0.3959], ["O", 0.6376, 0.9164, 0.5921], ["Zr", 0.796, 0.1567, 0.8895], ["O", 0.1509, 0.5548, 0.1663], ["O", 0.9751, 0.5406, 0.8412], ["Zr", 0.7042, 0.3959, 0.391], ["O", 0.005, 0.3911, 0.0309]]}, "run_times": ["r²SCAN and HSE06 on the channel's crystal in our DFT code (4 atoms): 11 s on 16 vCPUs (Intel Xeon).", "melt, quench and vibrations of the glass with PET-MAD, 6 runs (99 atoms): 1,345 to 3,132 s each on 4 vCPUs (AMD EPYC, Intel Xeon).", "r²SCAN relaxation of the glass in our DFT code, 6 runs (99 atoms): 239 to 642 s each on 16 vCPUs (AMD EPYC, Intel Xeon).", "levels of the glass in our DFT code, once with HSE06 and twice with dielectric-dependent PBE0, 6 runs (99 atoms): 578 to 1,385 s each on 16 vCPUs (AMD EPYC, Intel Xeon).", "melt and quench of the insulator on the channel with PET-MAD, 10 runs (287 atoms): 1,192 to 1,655 s each on 16 vCPUs (AMD EPYC).", "r²SCAN relaxation of the stack in our DFT code, 10 runs (377 atoms): 521 to 1,500 s each on 16 vCPUs (Intel Xeon)."]}